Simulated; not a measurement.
{"formula": "ScNi3P2", "space_group": "C2/m", "property": "plasma frequency and Fermi velocity", "method": {"name": "r²SCAN", "program": "The DFT code and BoltzTraP2 26.3.1", "known_error": "In our tests on 28 metals, its plasma frequencies missed the measured ones by 13% in the median and were mostly too high, most of all in the magnets Fe and FeSn, at 1.7 and 2.6 times the measured."}, "notes": ["BoltzTraP2 interpolated the bands from 706 irreducible k-points. The sums over the Fermi surface are at 300 K, without spin–orbit coupling. The plasma frequency is Drude's, unscreened. All electrons are taken to have one mean free path λ, which isn't calculated. Correlations that make electrons heavier are left out."], "values": {"plasma_frequency_eV": 2.37, "rms_fermi_velocity_1e5_m_per_s": 2.36, "resistivity_times_mean_free_path_1e-16_ohm_m2": 22.0, "lowest_plasma_frequency_eV": 1.83, "highest_plasma_frequency_eV": 2.88, "resistivity_times_mean_free_path_along_best_axis_1e-16_ohm_m2": 16.6, "resistivity_times_mean_free_path_along_worst_axis_1e-16_ohm_m2": 32.6}, "structure": {"cell": {"a": 14.643, "b": 3.593, "c": 8.923, "beta": 106.83}, "sites": [["Sc", "2a", 0, 0, 0], ["Sc", "4i", 0.1531, 0, 0.699], ["Ni", "2d", 0, 0.5, 0.5], ["Ni", "4i", 0.0426, 0, 0.3339], ["Ni", "4i", 0.2192, 0, 0.3915], ["Ni", "4i", 0.3219, 0, 0.0327], ["Ni", "4i", 0.3757, 0, 0.7962], ["P", "4i", 0.2, 0, 0.1344], ["P", "4i", 0.3614, 0, 0.5437], ["P", "4i", 0.4629, 0, 0.2126]], "relaxed_in": "r²SCAN", "starting_structure": "a calculated one from the Alexandria database"}, "ground_state": {"method": "r²SCAN", "program": "dft", "energy_above_hull_meV_per_atom": 0, "magnetic_order": "none"}, "notes_on_the_results": {"notes": ["The plasma frequency is 2.88 eV along b, 2.29 at 22° from the normal to the ab plane and 1.83 at 4° from [10−1], with a root mean square of 2.37. On their own k-mesh, these sums have 0.48 states per eV and atom at the Fermi level.", "The resistivity times λ is 16.6 × 10⁻¹⁶ Ω m² along b, 21.9 at 20° from the normal to the ab plane and 32.6 at 6° from [10−1], with a harmonic mean of 22.0."]}, "run_times": {"this_property": ["r²SCAN single point with band energies, 5 runs (18 atoms, 240 k-points): from 14 s (bands at 111 k-points) to 50 s (bands at 706 k-points) on 16 vCPUs (AMD EPYC), summing to 2.9 min.", "BoltzTraP2, band interpolation and Boltzmann transport, 3 runs (18 atoms, 9 bands): from 4 s (111 irreducible k-points) to 6 s (706 irreducible k-points) on 4 vCPUs (AMD EPYC), summing to 15 s.", "Together these used 47 vCPU-minutes."]}}